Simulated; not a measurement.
{"property": "XPS core-level shifts at a defect", "host": "zinc-blende GaAs", "formula": "GaAs", "space_group": "F-43m", "defect": "an interstitial W", "symbol": "W_i(0)", "charge": 0, "series": ["Core-level shifts of the host's atoms around an interstitial guest in zinc-blende GaAs"], "method": "Every value is calculated by DFT, and not measured, in the plane-wave PAW program VASP 6.6.1. The cell has 216 sites, on a lattice from r²SCAN in our DFT code, with one mean-value k-point, a cutoff of 410 eV, a finer grid for the density than usual and the PAW files As_GW, Ga_GW and W_sv. The Ga that gets a hole has Ga_d_GW instead, whose d shell is in the valence, both with the hole and without, but not in the relaxation or the table of atoms. The start is the lowest state of this charge in an earlier search of many sites, shapes and spins, in r²SCAN and HSE06. Its relaxation is in the meta-GGA r²SCAN, as a closed shell. That state's bonds, charges and core levels are used to choose at most three atoms, within 5.5 Å of the defect. On that structure, r²SCAN, the screened hybrid HSE06 and the GGA PBEsol give each one's binding energy as the difference of two total energies (ΔSCF), without and with a whole core hole. Its electron leaves the cell, the valence electrons relax, and the atoms and the other core electrons are held. The hole has no spin, and there is no spin–orbit coupling. Such an energy holds a constant of the PAW file, so only its shift is given, from a reference in the same supercell. Our own code aligns each cell with the perfect one by its far atoms' core levels, and takes out the potential of a charged defect's images, as Kumagai and Oba's point charges (Phys. Rev. B 89, 195205) in the crystal's calculated static permittivity. Bader charges are from critic2, with the smooth valence density summed in the whole density's basins, so they can differ from all-electron ones. The warm-ups start from neutral atoms' density, which in a charged cell draws a harmless warning from VASP's mixer (BRMIX).", "definitions": "A positive shift is to a higher binding energy. It's that between two peaks of one sample, with one Fermi level, in the limit of few defects. A defect that moves the Fermi level also moves all the peaks together, which isn't counted. A charged defect's own potential is counted, with no screening by free carriers or by a nearby defect of the other sign. The initial-state part is from the Kohn–Sham core level in the ground state, and the screening part is the rest, which is negative where the electrons screen the hole better than at the reference. The final state is the one that an SCF with a closed shell reached, and there are no satellites, widths or intensities. Few atoms lie beside a dilute defect, so a shift doesn't show that its peak could be seen. A small v is a vacancy.", "lab_check": "This method missed its lab check, whose mark was a mean miss of 25%. On 36 shifts of a host's atom with one or two known bonds changed, r²SCAN's mean miss was 0.63 eV, or 56% of the measured shifts' mean size (59% in HSE06 and 52% in PBEsol). Of the 34 that were measured at 0.3 eV or more, it gave 33 the right sign and 1 almost no shift, but it gave the smaller shift of Si–H in silicon the wrong sign. All are lines of O, C, Si, Ge or As, so no metal's line was checked, and none was measured at a lone defect in a bulk crystal. They are of the same bond at a surface, at an interface or in a film, where its strain, screening and charge differ. Our shift was too large in 13 of the 14 where our defect was charged (mostly O–H), and too small in 15 of the 22 where it was neutral. On 6 shifts between two forms of a guest, mostly in heavily doped or implanted samples, r²SCAN's mean miss was 2.55 eV (89%), with every sign right. Most of that miss is from two shifts in SiO₂ between forms of opposite charge, which it made about 2.5 times too large.", "known_error": "In our tests in r²SCAN, a cell about twice as large moved 35 shifts at 16 charged defects by a mean 0.02 eV (1.5% of their mean size) and at most 0.08, and 12 shifts at 6 neutral ones by a mean 0.04 eV (6%) and at most 0.15, at a deep defect in silicon. A cutoff of 600 eV with harder PAW files for the light elements moved 20 shifts by a mean 0.01 eV (0.7%). Like atoms' core levels in the perfect cells differ by up to 0.04 eV, and mostly by under 0.01, so a shift of under 0.1 eV means little. Searching 47 defects again, with three times the random moves, found a state that was over 0.1 eV lower at 5 of their 154 stable charges (3%), all in oxides.", "notes": ["W's own line isn't given, as this defect is the reference for W's other forms in this crystal.", "With one k-point, atoms that should be alike beside a deep defect in silicon can differ in their places and shifts, and the most shifted of them is the one given. This host's narrow gap probably gives it the same error.", "This PAW file for As freezes the shallow 3d shell that holds the hole, which can put its shifts off, above all beside O or F. "], "lines": [{"line": "Ga 2p", "atom": "Ga2", "which": "the Ga whose bonds the defect changes most, or one of several such, which is on or near a site of its own, 2.6 Å from the nearest part of the defect", "neighbours_in_r²SCAN": "4 As at 2.41 to 2.50 Å and 1 W at 2.56 Å", "Bader_charge_in_r²SCAN_e": 0.6, "against": "the line of Ga in the perfect crystal", "shift_eV": {"r²SCAN": -0.2, "HSE06": -0.19, "PBEsol": -0.18}, "agreement_between_methods": "The three methods agree on the sign. They span 0.02 eV, or 11% of their mean size.", "parts_in_r²SCAN_eV": {"initial_state": -0.09, "screening": -0.11}, "alignment_and_images_included_in_r²SCAN_eV": 0.04, "reference_sites_in_r²SCAN": [{"neighbours": "4 As at 2.45 Å", "Bader_charge_e": 0.67}]}, {"line": "As 3d", "atom": "As8", "which": "the As whose bonds the defect changes most, or one of several such, which is on or near a site of its own, 2.9 Å from the nearest part of the defect", "neighbours_in_r²SCAN": "4 Ga at 2.44 to 2.50 Å and 1 W at 2.85 Å", "Bader_charge_in_r²SCAN_e": -0.72, "against": "the line of As in the perfect crystal", "shift_eV": {"r²SCAN": -0.08, "HSE06": -0.08, "PBEsol": -0.05}, "agreement_between_methods": "The three methods agree that it's within 0.1 eV of zero. They span 0.03 eV.", "parts_in_r²SCAN_eV": {"initial_state": 0.0, "screening": -0.08}, "alignment_and_images_included_in_r²SCAN_eV": 0.04, "reference_sites_in_r²SCAN": [{"neighbours": "4 Ga at 2.45 Å", "Bader_charge_e": -0.67}]}], "structure_in_r²SCAN": {"shape": "One W lies between the sites, with 4 Ga at 2.56 to 2.57 Å and 6 As at 2.85 to 2.86 Å.", "largest_force_eV_per_Å": 0.01, "triplet_above_the_closed_shell_at_this_structure_and_k_point_eV": 0.77, "primitive_cell_Å": ["2.8340 -2.8341 0.0000", "-2.8340 0.0000 -2.8340", "2.8340 2.8341 0.0000"], "supercell_matrix": [[3, 6, 3], [3, 0, 3], [3, 0, -3]], "nearest_image_Å": 17}, "run_times": ["r²SCAN relaxation in VASP, with core levels and a triplet's single point (217 atoms): 1,349 s on 16 vCPUs (Intel Xeon).", "r²SCAN relaxation of the perfect cell in VASP, with core levels (216 atoms): 655 s on 16 vCPUs (AMD EPYC).", "r²SCAN single point in VASP, and its Bader charges in critic2, 2 runs (216 to 217 atoms): 814 to 976 s each on 16 vCPUs (AMD EPYC).", "r²SCAN single points without a core hole and with each, in VASP, from a semilocal warm-up, 4 runs (216 to 217 atoms): 730 to 1,392 s each on 16 vCPUs (AMD EPYC).", "HSE06 single point without a core hole, in VASP, from a semilocal warm-up, 4 runs (216 to 217 atoms): 1,531 to 2,547 s each on 16 vCPUs (AMD EPYC).", "HSE06 single point with a core hole, in VASP, from a semilocal warm-up, 4 runs (216 to 217 atoms): 1,613 to 2,699 s each on 16 vCPUs (AMD EPYC, Intel Xeon).", "PBEsol single points without a core hole and with each, in VASP, from a semilocal warm-up, 4 runs (216 to 217 atoms): 394 to 770 s each on 16 vCPUs (AMD EPYC).", "PBEsol single point without a core hole, in VASP, from a semilocal warm-up (216 atoms): 140 s on 16 vCPUs (Intel Xeon)."]}